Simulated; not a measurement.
{"series": "Ions by the loss of Cl from AlEt₃₋ₙClₙ, in the gas", "what_changes": "the number of Et ligands that Cl replaces, n", "about": "These values are gathered from the members' own records, and the series may have further members that aren't given here. A pair of members is compared in the methods that have both. The methods disagree on it if two put it in opposite orders, each by more than any stated margin, and it's otherwise too close to tell if one is within that margin. Signs are counted likewise. A percentage is null where the mean size is within the margin. Agreement between methods doesn't show that they're right.", "quantities": [{"quantity": "the threshold at 0 K of dissociative attachment, with the electron on what is lost, in eV", "methods_and_checks": ["A threshold is the least energy that an electron has to bring for the parts at rest, with no barrier or resonance calculated, and a negative one means that the step gives out energy. Single points in PySCF, in a triple-zeta basis with diffuse functions (quadruple zeta for CCSD(T)), on ωB97X-D3(BJ) structures, with a shared spin–orbit shift and, unless the value is vertical, zero-point energy. A member may never have been made. Each ion has the lowest form that any start reached. Other isomers weren't searched for, and may lie lower. Thresholds of attachment aren't checked against measurements."], "members": [{"member": "e⁻ + AlEt2Cl → AlEt2 + Cl⁻", "ωB97M-V": 1.78, "PBE0-D3(BJ)": 1.62, "r²SCAN-D4": 1.63, "B2GP-PLYP-D3(BJ)": 1.71, "CCSD(T)": 1.75}, {"member": "e⁻ + AlEtCl2 → AlEtCl + Cl⁻", "ωB97M-V": 1.58, "PBE0-D3(BJ)": 1.44, "r²SCAN-D4": 1.45, "B2GP-PLYP-D3(BJ)": 1.53, "CCSD(T)": 1.59}, {"member": "e⁻ + AlCl3 → AlCl2 + Cl⁻", "ωB97M-V": 1.42, "PBE0-D3(BJ)": 1.29, "r²SCAN-D4": 1.29, "B2GP-PLYP-D3(BJ)": 1.37, "CCSD(T)": 1.44}], "agreement": {"margin": 0.05, "all methods": {"on_each_member's_sign": {"agree": 3, "disagree": 0}, "on_each_pair's_order": {"agree": 3, "disagree": 0}}, "PBE0-D3(BJ) against ωB97M-V": {"on_each_member's_sign": {"agree": 3, "disagree": 0}, "on_each_pair's_order": {"agree": 3, "disagree": 0}, "mean_difference": -0.143, "mean_absolute_difference_as_percent_of_the_mean_size": 9.0, "mean_absolute_difference_in_changes_between_members_as_percent_of_their_mean_size": 8.3}, "r²SCAN-D4 against ωB97M-V": {"on_each_member's_sign": {"agree": 3, "disagree": 0}, "on_each_pair's_order": {"agree": 3, "disagree": 0}, "mean_difference": -0.137, "mean_absolute_difference_as_percent_of_the_mean_size": 8.6, "mean_absolute_difference_in_changes_between_members_as_percent_of_their_mean_size": 5.6}, "B2GP-PLYP-D3(BJ) against ωB97M-V": {"on_each_member's_sign": {"agree": 3, "disagree": 0}, "on_each_pair's_order": {"agree": 3, "disagree": 0}, "mean_difference": -0.0567, "mean_absolute_difference_as_percent_of_the_mean_size": 3.6, "mean_absolute_difference_in_changes_between_members_as_percent_of_their_mean_size": 5.6}, "CCSD(T) against ωB97M-V": {"on_each_member's_sign": {"agree": 3, "disagree": 0}, "on_each_pair's_order": {"agree": 3, "disagree": 0}, "mean_difference": 0.0, "mean_absolute_difference_as_percent_of_the_mean_size": 1.3, "mean_absolute_difference_in_changes_between_members_as_percent_of_their_mean_size": 13.9}}}, {"quantity": "the threshold at 0 K of dissociative ionisation, in eV", "methods_and_checks": ["A threshold is the least energy that an electron has to bring for the parts at rest, with no barrier or resonance calculated, and a negative one means that the step gives out energy. Single points in PySCF, in a triple-zeta basis with diffuse functions (quadruple zeta for CCSD(T)), on ωB97X-D3(BJ) structures, with a shared spin–orbit shift and, unless the value is vertical, zero-point energy. A member may never have been made. Each ion has the lowest form that any start reached. Other isomers weren't searched for, and may lie lower. The check that follows covers only the members that are marked as within it. On 16 measured thresholds of dissociative ionisation (of halomethanes, three hydrides and three carbonyls), ωB97M-V is off by a mean of 0.25 eV (2.1%), which passes the limit of 3% that was set beforehand, as do its trends."], "members": [{"member": "e⁻ + AlEt2Cl → AlEt2⁺ + Cl + 2 e⁻", "ωB97M-V": 11.27, "PBE0-D3(BJ)": 11.22, "r²SCAN-D4": 11.35, "B2GP-PLYP-D3(BJ)": 11.21, "CCSD(T)": 11.34}, {"member": "e⁻ + AlEtCl2 → AlEtCl⁺ + Cl + 2 e⁻", "ωB97M-V": 11.9, "PBE0-D3(BJ)": 11.88, "r²SCAN-D4": 11.98, "B2GP-PLYP-D3(BJ)": 11.85, "CCSD(T)": 11.96}, {"member": "e⁻ + AlCl3 → AlCl2⁺ + Cl + 2 e⁻", "ωB97M-V": 12.74, "PBE0-D3(BJ)": 12.75, "r²SCAN-D4": 12.82, "B2GP-PLYP-D3(BJ)": 12.69, "CCSD(T)": 12.79}], "agreement": {"margin": 0.05, "all methods": {"on_each_member's_sign": {"agree": 3, "disagree": 0}, "on_each_pair's_order": {"agree": 3, "disagree": 0}}, "PBE0-D3(BJ) against ωB97M-V": {"on_each_member's_sign": {"agree": 3, "disagree": 0}, "on_each_pair's_order": {"agree": 3, "disagree": 0}, "mean_difference": -0.02, "mean_absolute_difference_as_percent_of_the_mean_size": 0.2, "mean_absolute_difference_in_changes_between_members_as_percent_of_their_mean_size": 4.1}, "r²SCAN-D4 against ωB97M-V": {"on_each_member's_sign": {"agree": 3, "disagree": 0}, "on_each_pair's_order": {"agree": 3, "disagree": 0}, "mean_difference": 0.08, "mean_absolute_difference_as_percent_of_the_mean_size": 0.7, "mean_absolute_difference_in_changes_between_members_as_percent_of_their_mean_size": 0.0}, "B2GP-PLYP-D3(BJ) against ωB97M-V": {"on_each_member's_sign": {"agree": 3, "disagree": 0}, "on_each_pair's_order": {"agree": 3, "disagree": 0}, "mean_difference": -0.0533, "mean_absolute_difference_as_percent_of_the_mean_size": 0.4, "mean_absolute_difference_in_changes_between_members_as_percent_of_their_mean_size": 0.7}, "CCSD(T) against ωB97M-V": {"on_each_member's_sign": {"agree": 3, "disagree": 0}, "on_each_pair's_order": {"agree": 3, "disagree": 0}, "mean_difference": 0.06, "mean_absolute_difference_as_percent_of_the_mean_size": 0.5, "mean_absolute_difference_in_changes_between_members_as_percent_of_their_mean_size": 1.4}}}, {"quantity": "the threshold at 0 K of dissociative attachment, with the electron on what remains, in eV", "methods_and_checks": ["A threshold is the least energy that an electron has to bring for the parts at rest, with no barrier or resonance calculated, and a negative one means that the step gives out energy. Single points in PySCF, in a triple-zeta basis with diffuse functions (quadruple zeta for CCSD(T)), on ωB97X-D3(BJ) structures, with a shared spin–orbit shift and, unless the value is vertical, zero-point energy. A member may never have been made. Each ion has the lowest form that any start reached. Other isomers weren't searched for, and may lie lower. Thresholds of attachment aren't checked against measurements."], "members": [{"member": "e⁻ + AlEt2Cl → AlEt2⁻ + Cl", "ωB97M-V": 4.33, "PBE0-D3(BJ)": 4.27, "r²SCAN-D4": 4.36, "B2GP-PLYP-D3(BJ)": 4.32, "CCSD(T)": 4.19}, {"member": "e⁻ + AlEtCl2 → AlEtCl⁻ + Cl", "ωB97M-V": 3.56, "PBE0-D3(BJ)": 3.53, "r²SCAN-D4": 3.67, "B2GP-PLYP-D3(BJ)": 3.58, "CCSD(T)": 3.49}, {"member": "e⁻ + AlCl3 → AlCl2⁻ + Cl", "ωB97M-V": 2.58, "PBE0-D3(BJ)": 2.58, "r²SCAN-D4": 2.77, "B2GP-PLYP-D3(BJ)": 2.63, "CCSD(T)": 2.62}], "agreement": {"margin": 0.05, "all methods": {"on_each_member's_sign": {"agree": 3, "disagree": 0}, "on_each_pair's_order": {"agree": 3, "disagree": 0}}, "PBE0-D3(BJ) against ωB97M-V": {"on_each_member's_sign": {"agree": 3, "disagree": 0}, "on_each_pair's_order": {"agree": 3, "disagree": 0}, "mean_difference": -0.03, "mean_absolute_difference_as_percent_of_the_mean_size": 0.9, "mean_absolute_difference_in_changes_between_members_as_percent_of_their_mean_size": 3.4}, "r²SCAN-D4 against ωB97M-V": {"on_each_member's_sign": {"agree": 3, "disagree": 0}, "on_each_pair's_order": {"agree": 3, "disagree": 0}, "mean_difference": 0.11, "mean_absolute_difference_as_percent_of_the_mean_size": 3.2, "mean_absolute_difference_in_changes_between_members_as_percent_of_their_mean_size": 9.1}, "B2GP-PLYP-D3(BJ) against ωB97M-V": {"on_each_member's_sign": {"agree": 3, "disagree": 0}, "on_each_pair's_order": {"agree": 3, "disagree": 0}, "mean_difference": 0.02, "mean_absolute_difference_as_percent_of_the_mean_size": 0.8, "mean_absolute_difference_in_changes_between_members_as_percent_of_their_mean_size": 3.4}, "CCSD(T) against ωB97M-V": {"on_each_member's_sign": {"agree": 3, "disagree": 0}, "on_each_pair's_order": {"agree": 3, "disagree": 0}, "mean_difference": -0.0567, "mean_absolute_difference_as_percent_of_the_mean_size": 2.4, "mean_absolute_difference_in_changes_between_members_as_percent_of_their_mean_size": 10.3}}}]}